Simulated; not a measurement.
{"formula": "SrInTaO5", "space_group": "C2/c", "property": "relaxed structure and formation energy", "method": {"name": "r²SCAN", "program": "dft", "known_error": "On oxides and halides in our tests, it missed measured formation enthalpies by 0.07 eV per atom and volumes by 1% on average. Its competing phases and elements may have used any of our builds. Put on one zero, their energies agreed within 0.13 meV per atom in nine of ten, but about one magnetic run in fifty ended in another state."}, "notes": ["The values with spin–orbit coupling rest on a further run, with no atom moved. All the others leave it out.", "The hull is built from a list of measured and predicted phases of these elements, in the same method. Most of those were relaxed by a learned potential and then loosely by DFT, which in a few left the potential's cell as it was.", "In our tests the cohesive energies of 22 transition metals missed by 0.4 eV per atom on average, and a compound carries its elements' errors in proportion.", "A label such as O1 counts that element's sites, in the structure's order.", "Our list of phases has no other structure of this formula, so none was compared.", "In a wide-gap oxide of Ti, V, Nb, Ta, Mo or W, the gap in r²SCAN is typically 0 to 15% below the measured edge of absorption, by our tests."], "structure": {"cell": {"a": 7.091, "b": 9.601, "c": 7.678, "beta": 113.99}, "sites": [["Sr", "4e", 0, 0.3234, 0.25], ["In", "4e", 0, 0.6885, 0.25], ["Ta", "4a", 0, 0, 0], ["O", "4e", 0, 0.0516, 0.25], ["O", "8f", 0.0956, 0.196, 0.5801], ["O", "8f", 0.2068, 0.4515, 0.9198]], "relaxed_in": "r²SCAN", "before_relaxation": {"source": "a guess, made by putting other elements into a known structure and scaling its cell", "space_group": "C2/c", "cell": {"a": 7.186, "b": 9.537, "c": 7.753, "beta": 114.54}, "sites": [["Sr", "4e", 0, 0.3286, 0.25], ["In", "4e", 0, 0.6861, 0.25], ["Ta", "4a", 0, 0, 0], ["O", "4e", 0, 0.0603, 0.25], ["O", "8f", 0.094, 0.2017, 0.5986], ["O", "8f", 0.2012, 0.4421, 0.9095]]}}, "values": {"formation_energy_eV_per_atom": -2.763, "energy_above_hull_meV_per_atom": 105, "cohesive_energy_eV_per_atom": 6.06, "band_gap_eV": 3.3, "gap_is_direct": false, "least_direct_gap_eV": 3.34, "density_g_per_cm3": 6.44, "volume_Å3_per_atom": 14.93, "magnetic_order": "none", "formation_energy_with_spin_orbit_eV_per_atom": -2.761, "band_gap_with_spin_orbit_eV": 3.3, "least_direct_gap_with_spin_orbit_eV": 3.34, "dimensions_of_bonding": 3, "is_polar": false, "nearest_neighbours_Å": {"Ta–O": 1.97, "In–O": 2.03, "Sr–O": 2.61}, "neighbours": {"Sr": "7 O (1 at 2.61, 2 at 2.63 and 4 at 2.64 Å)", "In": "4 O at 2.03 Å [InO₄ tetrahedron, angles 97 to 116°]", "Ta": "6 O (2 at 1.97, 2 at 1.98 and 2 at 2.01 Å) [TaO₆ octahedron, angles 86 to 94°]", "O1": "2 Ta at 1.98 Å (151° apart) and 1 Sr at 2.61 Å", "O2": "1 Ta at 2.01 Å, 1 In at 2.03 Å (Ta–O–In 123°) and 2 Sr at 2.63 and 2.64 Å", "O3": "1 Ta at 1.97 Å, 1 In at 2.03 Å (Ta–O–In 139°) and 1 Sr at 2.64 Å"}, "shortest_distances_of_other_pairs_Å": {"Sr–In": 3.51, "In–Ta": 3.55, "Sr–Ta": 3.65, "Ta–Ta": 3.84}, "lowest_mixture_of_other_formulas": [{"formula": "Sr2Ta2O7", "space_group": "Cmcm", "share_of_atoms": 0.688, "formation_energy_eV_per_atom": -3.331, "structure_is_from": "the Materials Project"}, {"formula": "In2O3", "space_group": "Ia-3", "share_of_atoms": 0.312, "formation_energy_eV_per_atom": -1.851, "structure_is_from": "the Materials Project"}], "energy_above_that_mixture_meV_per_atom": 105}, "notes_on_the_results": {"notes": ["DFT reaches this structure both by itself and after a learned potential has taken the relaxation's first steps. No distortion of lower symmetry was looked for, except any that an order of spins or orbitals brings, so the crystal may be unstable against one.", "Through its 7 O, Sr shares edges with 2 Sr, 1 In and 4 Ta, and corners with 4 In. Through its 4 O, In shares an edge with 1 Sr, and corners with 4 Sr and 4 Ta. Through its 6 O, Ta shares edges with 4 Sr, and corners with 4 In and 2 Ta (Ta–O–Ta 151°).", "The formation energy is relative to fcc Sr (ferromagnetic in r²SCAN, unlike the real metal; the moments lower that metal by about 8 meV per Sr atom), tetragonal In, bcc Ta and O₂ molecules.", "No moments survive from a start with parallel spins.", "The band gap is indirect, from a point near k = (0.29, 0, −0.15) to Γ. At their nearest, the two edges' k-points lie 0.25 Å⁻¹ apart. The least direct gap lies at Γ. Here k is in the reciprocal axes of the conventional cell."]}, "run_times": {"relaxation_and_ground_state": ["The learned potential PET-MAD, first guess at the structure, which DFT may not use (16 atoms): 16 s on 4 vCPUs (AMD EPYC).", "r²SCAN single point, 3 runs (16 atoms): from 10 s (30 k-points) to 14 s (45 k-points, spin-polarised) on 4 vCPUs (AMD EPYC), summing to 37 s.", "r²SCAN single point (16 atoms, 160 k-points): 12 s on 16 vCPUs (AMD EPYC).", "r²SCAN relaxation (16 atoms, 45 k-points, 5 steps): 10 s on 16 vCPUs (AMD EPYC).", "r²SCAN relaxation (16 atoms, 30 k-points, 5 steps): 17 s on 4 vCPUs (AMD EPYC).", "r²SCAN single point with band energies (16 atoms, 45 k-points, bands at 107 k-points): 9 s on 16 vCPUs (AMD EPYC).", "r²SCAN single point with band energies (16 atoms, 45 k-points, bands at 15 k-points): 12 s on 4 vCPUs (AMD EPYC).", "r²SCAN+SOC single point with band energies (16 atoms, 30 k-points, bands at 13 k-points): 12 s on 16 vCPUs (AMD EPYC).", "Together these used 17 vCPU-minutes."]}}